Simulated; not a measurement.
{"formula": "La2Rh3Au4", "space_group": "Fmmm", "property": "dilute substitutional solute", "of": {"solute": "Mn"}, "method": {"name": "r²SCAN supercell, relaxed in a fixed cell and corrected for its strain", "program": "dft", "known_error": "In pure non-magnetic metals, plain r²SCAN missed 22 measured heats of solution by 0.13 eV on average and up to 0.5, 32 changes of volume by 0.6 Å³ and up to 3.8, with transition metals' the worst, and 18 bindings with a vacancy by 0.07 eV and up to 0.2, and all three heats at saturation were 0.3 to 0.7 eV too high; no compound was checked; no magnet was checked in this functional."}, "notes": ["One atom of Mn took the place of one of Rh or Au or La in a ferromagnetic supercell of 54 atoms that repeats every 9.3 Å, and the atoms were relaxed in the fixed cell. Each of four unlike sites was calculated.", "An element's sites are numbered in the order in which the structure lists them.", "The values leave out spin–orbit coupling.", "The remaining notes are on the crystal's structure and ground state.", "The magnetic orders were compared without spin–orbit coupling, which is strong on Rh, and can change which is lowest.", "r²SCAN can give a metal moments that are too large, or that the real one lacks, and can choose the wrong order."], "caution": "The crystal's structure or ground state is in some doubt; see the notes after the results.", "values": {"replaces": "Rh", "site": ["Rh", "8e", 0.25, 0.25, 0], "heat_of_solution_from_its_element_eV": -0.46, "chemical_potential_of_the_replaced_atom_for_that_heat_from_its_element_eV": -0.08, "heat_of_solution_at_saturation_eV": 0.3, "change_of_volume_Å3_per_solute_atom": 0.8, "solute_moment_μB": 4.0}, "structure": {"cell": {"a": 5.435, "b": 9.311, "c": 13.928}, "sites": [["La", "8i", 0, 0, 0.3745], ["Rh", "4a", 0, 0, 0], ["Rh", "8e", 0.25, 0.25, 0], ["Au", "16m", 0, 0.1625, 0.1686]], "relaxed_in": "r²SCAN", "starting_structure": "a guess, made by putting other elements into another crystal's structure, and relaxing or resizing it with learned potentials"}, "ground_state": {"method": "r²SCAN", "program": "dft", "energy_above_hull_meV_per_atom": 0, "magnetic_order": "ferromagnetic", "kind_of_order_is_decided_in_this_method": false}, "notes_on_the_results": {"notes": ["Its heat of solution on Rh2 is −0.46 eV, counted from antiferromagnetic δ-Mn (space group Im-3m, lower in r²SCAN than its usual form), so dissolving it gives off heat. That is for the growth of the host that favours the solute most, with a chemical potential, counted from the element at 0 K, of −0.08 eV for Rh, in equilibrium with solid LaAu₃ from our own calculations and solid LaRh₂ from the Materials Project. The heat would be −0.31 eV on Rh1, −0.08 eV on Au and 0.71 eV on La, in the growth that favours each. So those differences needn't be site preferences. The Mn prefers the site of Rh2 to that of Au by 0.38 eV where the host is grown poorest in Rh or Au, and the site of Rh2 to that of Au by 0.39 eV where it is poorest in La. At saturation the heat on Rh2 is 0.30 eV, with chemical potentials, counted from the elements at 0 K, of −0.76 eV for Mn and −0.08 eV for Rh, in equilibrium with solid MnRh from the Materials Project, solid LaAu₃ from our own calculations and solid LaRh₂ from the Materials Project. That heat depends on how stable solid LaAu₃ really is, for which only a predicted structure was used. The higher the heat at saturation, the less dissolves.", "With the Mn on Rh2, relaxing moves the nearest atoms: 4 Rh by 0.08 Å inwards; 4 Au by 0.04 Å inwards; 4 La by 0.10 Å outwards. The Mn stays on the site, and as nearest neighbours has 4 Rh at 2.61 to 2.64 Å, 4 Au at 2.79 Å and 4 La at 3.31 Å. By the cell's stress and the host's bulk modulus, each atom of Mn would swell the crystal by 0.8 Å³, or 4% of a mean atom's volume. The Mn has a moment of 3.95 μB, along the host's. It changes the crystal's net moment by +1.30 μB.", "On Rh1 the Mn would change the volume by +1.0 Å³, has a moment of 3.82 μB along the host's, and has 4 Rh at 2.61 Å, 4 Au at 2.79 Å and 4 La at 3.29 Å. On Au it would change the volume by −0.9 Å³, has a moment of 4.03 μB along the host's, and has 3 Rh at 2.59 to 2.64 Å, 4 Au at 2.81 to 3.03 Å and 4 La at 3.22 to 3.54 Å. On La it would change the volume by −10.7 Å³, has a moment of 4.48 μB along the host's, and has 8 Au at 2.93 to 3.15 Å, 6 Rh at 3.18 to 3.24 Å and 1 La at 3.44 Å.", "No site between the atoms was calculated. Each cell was relaxed again after the Mn had been pushed 0.3 Å off its place, so that no symmetry could hold it. That gained no more than 0.02 eV. A lower form may still have been missed. Zero-point motion and the entropy of vibrations are left out.", "The remaining notes are on the crystal's structure and ground state.", "The magnetic order is undecided, since the lowest states are too close to rank with confidence."]}, "run_times": {"this_property": ["Choice of a supercell: 2 s on 16 vCPUs (Intel Xeon).", "r²SCAN single point, 15 runs (spin-polarised): from 64 s (54 atoms, 3×3×3 k-mesh) to 11 min (54 atoms, 160 k-points) on 16 vCPUs, summing to 58 min.", "r²SCAN relaxation in a fixed cell, 12 runs (54 atoms, 3×3×3 k-mesh, spin-polarised): from 96 s to 9.3 min (both of those: 6 steps) on 16 vCPUs, summing to 52 min.", "Together these used 29 vCPU-hours.", "Its runs, timed or not, include those on the perfect crystal, but not any shared ones behind its elements' energies and its competing phases."]}}